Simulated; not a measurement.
{"formula": "ErCoGe", "space_group": "Pnma", "property": "electric field gradients and quadrupole couplings", "method": {"name": "r²SCAN", "program": "our DFT code", "known_error": "In our tests on 74 crystals, none a known magnet or with a U, 83 quadrupole couplings lay typically 10% from the measured ones, but small ones can be far off, and in four salts with nearly degenerate d orbitals Fe's Mössbauer splittings were mostly 1.6 to 3 times too large."}, "notes": ["The gradients are for atoms at rest. Vzz is the tensor's principal value of largest size. A coupling is the size of eQVzz/h, for the isotope's tabulated quadrupole moment Q (Stone, IAEA, INDC(NDS)-0833, 2021).", "The gradients are those of the magnetic state, whose order, uneven filling of the orbitals or slight distortion can give a site a gradient or an asymmetry that the structure's symmetry forbids. Where it makes a site's atoms differ, the largest is given. An NQR line leaves out the hyperfine field of that order, which would split it.", "In our tests on five metals of lanthanides with 4f in the core, each relaxed in both codes, our DFT code's and VASP's gradients at atoms other than the lanthanide and Pt differed by up to a quarter, and small ones and their asymmetries by more.", "Any hyperfine field from the 4f moments of Er is left out.", "The remaining notes are on the crystal's structure and ground state.", "Er is calculated as trivalent, with its 4f electrons held in the core, so their moment and levels are left out. Its PAW file is pslibrary's, regenerated with an added f projector that was set by agreement with VASP.", "r²SCAN can give a metal moments that are too large, or that the real one lacks, and can choose the wrong order."], "caution": "Some of these results are doubtful; see the notes after them.", "values": {"sites": {"Er": {"Vzz_1e21_V_per_m2": null}, "Co": {"Vzz_1e21_V_per_m2": -5.69, "asymmetry": 0.71, "Vzz_axis": "at 65° to its shortest bond (to Ge)", "isotope": "59Co", "quadrupole_coupling_size_MHz": 57.8, "highest_NQR_line_MHz": 11.7}, "Ge": {"Vzz_1e21_V_per_m2": -4.05, "asymmetry": 0.62, "isotope": "73Ge", "quadrupole_coupling_size_MHz": 19.2, "highest_NQR_line_MHz": 3.1}}}, "structure": {"cell": {"a": 6.873, "b": 4.207, "c": 7.137}, "sites": [["Er", "4c", 0.0137, 0.25, 0.2021], ["Co", "4c", 0.345, 0.25, 0.9372], ["Ge", "4c", 0.2055, 0.25, 0.6025]], "relaxed_in": "r²SCAN", "starting_structure": "a calculated one from the Materials Project"}, "ground_state": {"method": "r²SCAN", "program": "our DFT code", "energy_above_hull_meV_per_atom": 0, "magnetic_order_without_4f_moments": "antiferromagnetic"}, "notes_on_the_results": {"notes": ["In 10²¹ V/m², Vzz comes out as −8.71 (asymmetry 0.61) at Er. That isn't given as a value, since the 4f electrons are frozen as a round shell, which leaves out their own gradient.", "By Löwdin's projections, Co's d orbitals hold 7.86 electrons, and dxy + dx²−y² − (dxz + dyz)/2 − dz² is −0.17, with z along the axis of Vzz. These counts move charge from anions to cations, so they compare only between sites with like neighbours, and to about 0.03 electron. A positive imbalance makes Vzz more positive, but uneven p orbitals, which aren't counted, often outweigh it.", "At Ge, a coarser mesh of k-points may change the gradient by up to a quarter, or by 0.04 × 10²¹ V/m² where it is small.", "The remaining notes are on the crystal's structure and ground state.", "In its magnetic order, a distortion strains the crystal by up to 0.4% and shifts atoms by up to 0.01 Å, which is averaged out in the structure that is given."]}, "run_times": {"this_property": ["Our DFT code, r²SCAN single point with electric field gradients, 2 runs (24 atoms, spin-polarised): 74 s (210 k-points) and 3.1 min (490 k-points) on 16 vCPUs (AMD EPYC).", "Our DFT code, r²SCAN single point (24 atoms, 216 k-points, spin-polarised): 2.4 min on 16 vCPUs (AMD EPYC).", "Together these used 1.8 vCPU-hours."]}}